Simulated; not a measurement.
{"formula": "Ga2VBr8", "space_group": "C2/m", "property": "relaxed structure and formation energy", "method": {"name": "r²SCAN+U+rVV10 (U = 1 eV on V)", "program": "dft", "known_error": "On oxides and halides with a U in our tests, it missed measured formation enthalpies by 0.03 eV per atom and volumes by 2% on average. Its competing phases and elements may have used any of our builds. Put on one zero, their energies agreed within 0.13 meV per atom in nine of ten, but about one magnetic run in fifty ended in another state."}, "notes": ["The hull is built from a list of measured and predicted phases of these elements, in the same method. Most of those were relaxed by a learned potential and then loosely by DFT, which in a few left the potential's cell as it was.", "The energies of the metals with a U, and of O₂, F₂ and Cl₂, each have a shift that is fitted to measured formation enthalpies.", "A label such as Br1 counts that element's sites, in the structure's order.", "Our list of phases has no other structure of this formula, so none was compared.", "Its gap is called direct or indirect in the zone of the magnetic cell, which is twice as large as the crystal's primitive cell and folds its bands.", "In our tests on five chlorides and bromides, the gap in r²SCAN with a U was up to 1.5 eV too narrow.", "r²SCAN+U+rVV10 can choose the wrong magnetic order, or give one to a crystal that really has none."], "caution": "Some of these results are doubtful; see the notes after them.", "structure": {"cell": {"a": 13.264, "b": 7.996, "c": 6.276, "beta": 93.39}, "sites": [["Ga", "4i", 0.1759, 0, 0.6195], ["V", "2a", 0, 0, 0], ["Br", "4i", 0.1725, 0, 0.2434], ["Br", "4i", 0.3425, 0, 0.7354], ["Br", "8j", 0.0837, 0.226, 0.7578]], "relaxed_in": "r²SCAN+U+rVV10 (U = 1 eV on V)", "before_relaxation": {"source": "a calculated one from the Open Quantum Materials Database", "space_group": "C2/m", "cell": {"a": 12.657, "b": 9.533, "c": 6.433, "beta": 97.29}, "sites": [["Ga", "4i", 0.1901, 0, 0.6466], ["V", "2a", 0, 0, 0], ["Br", "4i", 0.1774, 0, 0.2699], ["Br", "4i", 0.371, 0, 0.7584], ["Br", "8j", 0.0921, 0.188, 0.784]]}}, "values": {"formation_energy_eV_per_atom": -0.996, "energy_above_hull_meV_per_atom": 0, "band_gap_eV": 2.33, "gap_is_direct": false, "least_direct_gap_eV": 2.34, "density_g_per_cm3": 4.15, "volume_Å3_per_atom": 30.2, "magnetic_order": "antiferromagnetic", "kind_of_order_is_decided_in_this_method": true, "net_moment_μB_per_formula_unit": 0.0, "dimensions_of_bonding": 1, "is_polar": false, "nearest_neighbours_Å": {"Ga–Br": 2.29, "V–Br": 2.65}, "neighbours": {"Ga": "4 Br (1 at 2.29, 1 at 2.36 and 2 at 2.37 Å) [GaBr₄ tetrahedron, angles 99 to 113°]", "V": "6 Br (4 at 2.65 and 2 at 2.67 Å) [VBr₆ octahedron, angles 86 to 94°]", "Br1": "1 Ga at 2.36 Å and 1 V at 2.67 Å (Ga–Br–V 122°)", "Br2": "1 Ga at 2.29 Å", "Br3": "1 Ga at 2.37 Å and 1 V at 2.65 Å (Ga–Br–V 86°)"}, "shortest_distances_of_other_pairs_Å": {"Ga–V": 3.44}, "lowest_mixture_of_other_formulas": [{"formula": "GaBr3", "space_group": "P2_1/c", "share_of_atoms": 0.727, "formation_energy_eV_per_atom": -0.912, "structure_is_from": "the Materials Project"}, {"formula": "VBr2", "space_group": "P-3m1", "share_of_atoms": 0.273, "formation_energy_eV_per_atom": -1.209, "structure_is_from": "the Materials Project"}], "energy_above_that_mixture_meV_per_atom": -3}, "notes_on_the_results": {"notes": ["DFT reaches this structure both by itself and after a learned potential has taken the relaxation's first steps. No distortion of lower symmetry was looked for, except any that an order of spins or orbitals brings, so the crystal may be unstable against one.", "The crystal's relaxation moved far from the starting structure.", "Through its 4 Br, Ga shares an edge with 1 V, and a corner with 1 V. Through its 6 Br, V shares edges with 2 Ga, and corners with 2 Ga.", "The strongest bonds, judged by their lengths, form chains, and the shortest contact between those is Br–Br at 3.87 Å.", "The formation energy is relative to α-Ga, V's fitted energy and solid Br₂.", "Occupations of the d shells' natural orbitals, out of 1 for each spin, with U = 1 eV on V: V, majority 0.99 × 2, 0.98, 0.18, 0.16 and minority 0.14, 0.12, 0.03 × 2, 0.02."]}, "run_times": {"relaxation_and_ground_state": ["The learned potential PET-OMat, first guess at the structure, which DFT may not use (11 atoms): 10 s on 4 vCPUs (Intel Xeon).", "r²SCAN+U+rVV10 single point, 11 runs: from 7 s (11 atoms, 24 k-points, spin-polarised, light settings) to 17 s (11 atoms, 54 k-points, spin-polarised, light settings) on 4 vCPUs, summing to 2.1 min.", "r²SCAN+U+rVV10 single point, 8 runs (spin-polarised, light settings): from 4 s (11 atoms, 36 k-points) to 12 s (22 atoms, 30 k-points) on 16 vCPUs, summing to 65 s.", "r²SCAN+U+rVV10 relaxation, 3 runs (11 atoms, spin-polarised): from 10 s (144 k-points, 2 steps) to 28 s (30 k-points, 10 steps) on 16 vCPUs (AMD EPYC), summing to 54 s.", "r²SCAN+U+rVV10 relaxation, 3 runs (11 atoms, spin-polarised): from 11 s (30 k-points, 2 steps) to 29 s (18 k-points, 7 steps) on 4 vCPUs, summing to 62 s.", "r²SCAN+U+rVV10 relaxation (22 atoms, 72 k-points, spin-polarised, 2 steps): 4 s on one H100 GPU.", "r²SCAN+U+rVV10 single point with band energies, 2 runs (22 atoms, 72 k-points, spin-polarised): 17 s (bands at 22 k-points) and 24 s (bands at 47 k-points) on 16 vCPUs (AMD EPYC).", "Together these used 56 vCPU-minutes and 4 s of an H100."]}}